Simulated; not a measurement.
{"formula": "La3MgAlS7", "space_group": "P6_3", "property": "point defect", "of": {"defect": "Si on Al's site"}, "method": {"name": "DD-RSH-CAM supercell at one k-point, with the atoms held where r²SCAN left them after a search in PBEsol, and corrected for its size", "program": "VASP 6.6.1, with our DFT code for the band gap and the permittivities, and pydefect 0.10.1 for the correction", "known_error": "Seventeen donors' levels were 0.19 eV from measured ones on average, but the six deeper than 0.1 eV were 0.4 off and the worst 1.7."}, "notes": ["Charges from +1 to −3 were calculated, in a supercell of 48 atoms whose images lie 10.3 Å apart. There, at one mean-value k-point, away from Γ, VASP relaxed 20 defect structures with PBEsol, and then, with r²SCAN, the best at each charge that the defect held. A relaxation stops, often at its first step in the second functional, once it is predicted to gain under 4 meV more in the first or 8 meV in the second, and that gain is counted. One that runs out of steps may have up to 50 meV left. The size correction (after Kumagai and Oba) uses a static permittivity of 15.4 to 20.0 by axis.", "Only the nearest neighbours are listed, so longer bonds may be left out.", "The remaining notes are on the crystal's structure and ground state.", "The gap in r²SCAN is typically 20 to 30% too narrow, by our tests."], "caution": "Some of these results are doubtful; see the notes after them.", "structure": {"cell": {"a": 10.251, "c": 6.116}, "sites": [["La", "6c", 0.1396, 0.376, 0], ["Mg", "2a", 0, 0, 0.2909], ["Al", "2b", "1/3", "2/3", 0.4201], ["S", "2b", "1/3", "2/3", 0.7834], ["S", "6c", 0.0886, 0.234, 0.5473], ["S", "6c", 0.1031, 0.5833, 0.2743]], "relaxed_in": "r²SCAN", "starting_structure": "a calculated one from the Materials Project"}, "values": {"host_band_gap_eV": 3.75, "stable_charges": [1, -1], "transition_levels": [{"charges": "+1/-1", "above_valence_band_eV": 3.49, "below_conduction_band_eV": 0.26}]}, "ground_state": {"method": "r²SCAN", "program": "our DFT code", "energy_above_hull_meV_per_atom": 0, "magnetic_order": "none"}, "notes_on_the_results": {"notes": ["VASP then ran DD-RSH-CAM on six of the defect's structures and on the perfect cell, with the atoms held. Those are the states that were stable in r²SCAN or might become so, and the hybrid hasn't tested any other charge. The valence-band top is the perfect cell's highest level, moved by r²SCAN's step from its k-point to the true top, and the gap of 3.7 eV is DD-RSH-CAM's by our DFT code. DD-RSH-CAM's share of exact exchange falls from 100% at short range to 17% at long range, which is the inverse of the crystal's electronic permittivity, and is half way between at 0.4 Å.", "As the Fermi level rises through the gap, the defect's charge goes from +1 to −1. (+1/−1) lies 3.49 eV above the valence-band top and 0.26 eV below the conduction-band bottom. It takes more than one electron at once (negative U), and there the charge 0 lies 0.21 eV higher by a hydrogen-like estimate.", "Counting from the valence-band top, the study from r²SCAN's energies, in HSE06's gap of 3.4 eV, has (+1/−1) at 3.15 eV. That puts (+1/−1) 0.22 eV below HSE06's conduction-band bottom.", "At a charge of +1, it has 4 S at 2.13 Å, where Al had 4 S at 2.22 to 2.25 Å. At a charge of −1, it has 3 S at 2.19 Å, where Al had 4 S at 2.22 to 2.25 Å (of which 1 S is now 3.78 Å away), and lies 1.3 Å off the site.", "At a charge of 0, DD-RSH-CAM leaves a force of 0.7 eV/Å, net of any in the perfect cell, on an atom of a localised state that misses being stable by 0.37 eV, so that state might gain up to some tenths of an eV by relaxing.", "Much of the conduction-band bottom lies on La, whose 4f levels r²SCAN misplaces, so the defect's levels are less sure than usual."]}, "run_times": {"this_property": ["Our DFT code, r²SCAN DFPT permittivity and Born charges with their ground state (24 atoms, 36 k-points, further k-points of its own for the field's response): 21 s on 16 vCPUs (AMD EPYC).", "Our DFT code, RPA@r²SCAN dielectric matrix at one q-point with its ground state (24 atoms, 2 k-points, 2,322 empty bands, 100 eV screening cutoff): 2.9 min on 16 vCPUs (Intel Xeon).", "Our DFT code, DD-RSH-CAM single point (24 atoms, 36 k-points): 3.2 min on 32 vCPUs (Intel Xeon).", "Our DFT code, DD-RSH-CAM's screened stand-in single point with band energies (24 atoms, 36 k-points, bands at 1 k-point): 2.7 min on 32 vCPUs (Intel Xeon).", "Our DFT code, r²SCAN single point (24 atoms, 36 k-points): 25 s on 4 vCPUs (Intel Xeon).", "Our DFT code, HSE06 single point with band energies (24 atoms, 36 k-points, bands at 1 k-point): 2.5 min on 32 vCPUs (Intel Xeon).", "Our DFT code, r²SCAN single point with band energies (24 atoms, 45 k-points, bands at 4 k-points): 27 s on 4 vCPUs (Intel Xeon).", "Our DFT code, r²SCAN DFPT Γ-point phonons, permittivity and Born charges with their ground state (24 atoms, 36 k-points, further k-points of its own for the field's response): 2.2 min on 16 vCPUs (AMD EPYC).", "pydefect, finite-size charge corrections, 30 runs: 1 to 3 s each on 4 vCPUs (AMD EPYC), summing to 60 s.", "Its runs, timed or not, include those on the perfect crystal, and the semilocal search for the defect's structures."]}}